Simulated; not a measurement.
{"formula": "CoRuZnSn", "space_group": "F-43m", "property": "Mössbauer parameters", "of": {"nucleus": "119Sn"}, "method": {"name": "r²SCAN", "program": "dft", "known_error": "In our tests its isomer shifts missed 27 measured ones by 0.12 mm/s on average, and its splittings were typically a quarter off, and too large for tin(II)."}, "notes": ["The parameters are for atoms at rest. Velocities are for the γ ray of 23.87 keV. The splitting has the sign of eQVzz, for the excited level's tabulated quadrupole moment Q of −132 mb (Stone, IAEA, INDC(NDS)-0833, 2021).", "The hyperfine field rests on the calculated magnetic order, leaves out its orbital and dipolar parts, and isn't given as a value. At Sb in Pd₂MnSb it was 15% too large (Phys. Rev. C 13, OSTI 7362589).", "The isomer shift is against CaSnO₃ or SnO₂, from the density at the nucleus by a straight line that is fitted to the measured shifts of 27 sites. How well it ranks similar crystals hasn't been tested.", "Spin–orbit coupling is left out, which can move the gradients at and beside Sn. In our tests it moved some heavy elements' by next to nothing, and Bi's in Bi₂Se₃ by over half.", "The gradients are those of the magnetic state, whose order, uneven filling of the orbitals or slight distortion can give a site a gradient or an asymmetry that the structure's symmetry forbids.", "The remaining notes are on the crystal's structure and ground state.", "r²SCAN puts the magnetic metals Cr, Fe and Co too low in energy beside many of their compounds, so one that has been made can seem unstable, most of all where that element is among its competing phases."], "caution": "The crystal's structure or ground state is in some doubt; see the notes after the results.", "structure": {"cell": {"a": 6.116}, "sites": [["Co", "4a", 0, 0, 0], ["Ru", "4b", 0.5, 0.5, 0.5], ["Zn", "4c", 0.25, 0.25, 0.25], ["Sn", "4d", 0.75, 0.75, 0.75]], "relaxed_in": "r²SCAN", "starting_structure": "a calculated one from the Open Quantum Materials Database"}, "values": {"sites": {"Sn": {"isomer_shift_mm_per_s": 1.24, "quadrupole_splitting_mm_per_s": -0.01, "Vzz_1e21_V_per_m2": 0.069, "asymmetry": 0, "Vzz_axis": "along ⟨111⟩ (along its bonds to Co and Ru)", "contact_hyperfine_field_T": null}}}, "ground_state": {"method": "r²SCAN", "program": "dft", "energy_above_hull_meV_per_atom": 127, "magnetic_order": "antiferromagnetic"}, "notes_on_the_results": {"notes": ["At Sn the calculation gives a contact hyperfine field of size 5.2 T.", "By Löwdin's projections, Sn's valence shell holds 1.35 s and 3.13 p electrons, of which the p orbital along the axis of Vzz holds 1.04 electrons, and the two across it 1.05 each on average. These counts move charge from anions to cations, so they compare only between sites with like neighbours, and to about 0.03 electron. In our tests an imbalance of under 0.2 electron followed the gradient poorly. In a few test crystals an s electron was worth about +3.6 mm/s of shift, and a p electron −0.4.", "The structure's symmetry would allow no gradient at Sn, but the magnetic order, or a distortion too slight to be shown, breaks that symmetry.", "The remaining notes are on the crystal's structure and ground state.", "Only some starts reach its moments, and DFT often gives such a metal moments that the real one lacks, so this one's may not be real."]}, "run_times": {"this_property": ["r²SCAN single point with electric field gradients, 2 runs (8 atoms, spin-polarised): 30 s (1,728 k-points) and 68 s (4,000 k-points) on 16 vCPUs (AMD EPYC).", "r²SCAN single point (8 atoms, 864 k-points, spin-polarised): 23 s on 16 vCPUs (AMD EPYC).", "Together these used 32 vCPU-minutes."]}}